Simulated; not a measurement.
{"formula": "SrCa3Ni", "space_group": "Pm-3m", "property": "relaxed structure and formation energy", "method": {"name": "r²SCAN", "program": "dft", "known_error": "On magnetic metals in our tests, it missed measured formation enthalpies by 0.08 eV per atom and volumes by 2% on average. Its competing phases and elements may have used any of our builds. Put on one zero, their energies agreed within 0.13 meV per atom in nine of ten, but about one magnetic run in fifty ended in another state."}, "notes": ["A learned potential took the relaxation's first steps, and DFT finished it. No distortion of lower symmetry was looked for, except any that an order of spins or orbitals brings, so the crystal may be unstable against one.", "The hull is built from a list of measured and predicted phases of these elements, in the same method. Most of those were relaxed by a learned potential and then loosely by DFT, which in a few left the potential's cell as it was.", "In our tests the cohesive energies of 22 transition metals missed by 0.4 eV per atom on average, and a compound carries its elements' errors in proportion.", "The states at the Fermi level are averaged over about 0.1 eV.", "r²SCAN can give a metal moments that are too large, or that the real one lacks, and can choose the wrong order."], "values": {"formation_energy_eV_per_atom": -0.008, "energy_above_hull_meV_per_atom": 46, "cohesive_energy_eV_per_atom": 2.55, "band_gap_eV": 0.0, "states_at_fermi_level_per_eV_per_atom": 0.51, "unenhanced_sommerfeld_coefficient_mJ_per_K2_per_mol_of_atoms": 1.21, "density_g_per_cm3": 2.44, "volume_Å3_per_atom": 36.24, "magnetic_order": "ferromagnetic", "kind_of_order_is_decided_in_this_method": true, "net_moment_μB_per_formula_unit": 0.34, "dimensions_of_bonding": 3, "is_polar": false, "nearest_neighbours_Å": {"Ca–Ni": 2.83, "Sr–Ca": 4.0}, "neighbours": {"Sr": "12 Ca at 4.00 Å [cuboctahedron]", "Ca": "2 Ni at 2.83 Å (180° apart), 4 Sr at 4.00 Å and 8 Ca at 4.00 Å", "Ni": "6 Ca at 2.83 Å [octahedron]"}, "lowest_mixture_of_other_formulas": [{"formula": "Ca3Ni2", "space_group": "C2/m", "share_of_atoms": 0.5, "formation_energy_eV_per_atom": -0.102, "structure_is_from": "our own calculations"}, {"formula": "Sr2Ca", "space_group": "P-3m1", "share_of_atoms": 0.3, "formation_energy_eV_per_atom": -0.01, "structure_is_from": "our own calculations"}, {"formula": "Ca", "share_of_atoms": 0.2}], "energy_above_that_mixture_meV_per_atom": 46}, "structure": {"cell": {"a": 5.659}, "sites": [["Sr", "1a", 0, 0, 0], ["Ca", "3c", 0, 0.5, 0.5], ["Ni", "1b", 0.5, 0.5, 0.5]], "relaxed_in": "r²SCAN", "before_relaxation": {"source": "a calculated one from the Alexandria database", "space_group": "Pm-3m", "cell": {"a": 5.653}, "sites": [["Sr", "1a", 0, 0, 0], ["Ca", "3c", 0, 0.5, 0.5], ["Ni", "1b", 0.5, 0.5, 0.5]]}}, "notes_on_the_results": {"notes": ["The formation energy is relative to fcc Sr (ferromagnetic in r²SCAN, unlike the real metal; the moments lower that metal by about 8 meV per Sr atom), fcc Ca and ferromagnetic fcc Ni.", "Another structure of this formula, one from Alexandria in space group P-1, lies 1 meV per atom below the crystal, which counts as a tie, and has nearly the same volume."]}, "run_times": {"relaxation_and_ground_state": ["The learned potential PET-OMat, first guess at the structure, which DFT may not use (5 atoms): 6 s on 4 vCPUs (Intel Xeon).", "r²SCAN single point, 6 runs: from 4 s (5 atoms, 256 k-points, light settings) to 22 s (10 atoms, 128 k-points, spin-polarised, light settings) on 4 vCPUs (Intel Xeon), summing to 70 s.", "r²SCAN single point (20 atoms, 64 k-points, spin-polarised, light settings): 16 s on 16 vCPUs (Intel Xeon).", "r²SCAN relaxation, 2 runs (5 atoms, 4 steps): 15 s (500 k-points) and 17 s (256 k-points, spin-polarised) on 4 vCPUs (Intel Xeon).", "r²SCAN relaxation (5 atoms, 500 k-points, spin-polarised, 2 steps): 8 s on 16 vCPUs (Intel Xeon).", "r²SCAN single point with band energies (5 atoms, 500 k-points, bands at 55 k-points, spin-polarised): 32 s on 4 vCPUs (Intel Xeon).", "Together these used 16 vCPU-minutes."]}}